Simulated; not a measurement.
{"formula": "BaAgIn2Sn", "space_group": "Imm2", "property": "plasma frequency and Fermi velocity", "method": {"name": "r²SCAN", "program": "The DFT code and BoltzTraP2 26.3.1", "known_error": "In our tests on 28 metals, its plasma frequencies missed the measured ones by 13% in the median and were mostly too high, most of all in the magnets Fe and FeSn, at 1.7 and 2.6 times the measured."}, "notes": ["BoltzTraP2 interpolated the bands from 258 irreducible k-points. The sums over the Fermi surface are at 300 K, without spin–orbit coupling. The plasma frequency is Drude's, unscreened. All electrons are taken to have one mean free path λ, which isn't calculated. Correlations that make electrons heavier are left out."], "structure": {"cell": {"a": 4.766, "b": 4.911, "c": 12.183}, "sites": [["Ba", "2a", 0, 0, 0], ["Ag", "2b", 0, 0.5, 0.2534], ["In", "2a", 0, 0, 0.6216], ["In", "2b", 0, 0.5, 0.7467], ["Sn", "2a", 0, 0, 0.3849]], "relaxed_in": "r²SCAN", "starting_structure": "a calculated one from the Alexandria database"}, "values": {"plasma_frequency_eV": 3.77, "rms_fermi_velocity_1e5_m_per_s": 7.52, "resistivity_times_mean_free_path_1e-16_ohm_m2": 27.2, "lowest_plasma_frequency_eV": 2.89, "highest_plasma_frequency_eV": 4.4, "resistivity_times_mean_free_path_along_best_axis_1e-16_ohm_m2": 20.4, "resistivity_times_mean_free_path_along_worst_axis_1e-16_ohm_m2": 39.3}, "ground_state": {"method": "r²SCAN", "program": "dft", "energy_above_hull_meV_per_atom": 36, "magnetic_order": "none"}, "notes_on_the_results": {"notes": ["The plasma frequency is 4.40 eV along a, 3.87 along b and 2.89 along c, with a root mean square of 3.77. On their own k-mesh, these sums have 0.27 states per eV and atom at the Fermi level.", "The resistivity times λ is 20.4 × 10⁻¹⁶ Ω m² along a, 27.9 along b and 39.3 along c, with a harmonic mean of 27.2.", "The remaining notes are on the crystal's structure and ground state.", "The crystal lies 36 meV per atom above another structure of this formula, one from OQMD in space group I4mm."]}, "run_times": {"this_property": ["r²SCAN single point with band energies, 2 runs (5 atoms, 320 k-points): 23 s (bands at 93 k-points) and 47 s (bands at 258 k-points) on 4 vCPUs (Intel Xeon).", "r²SCAN single point with band energies (5 atoms, 320 k-points, bands at 320 k-points): 22 s on 16 vCPUs (Intel Xeon).", "BoltzTraP2, band interpolation and Boltzmann transport, 2 runs (5 atoms): 5 s (3 bands, 93 irreducible k-points) and 6 s (4 bands, 258 irreducible k-points) on 4 vCPUs (AMD EPYC).", "Together these used 11 vCPU-minutes."]}}